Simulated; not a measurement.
{"formula": "Sr16Ru15O48", "space_group": "P-1", "property": "band gap", "method": {"name": "HSE06, without phonons or spin–orbit coupling", "program": "dft", "known_error": "In our tests HSE06 and r²SCAN disagreed on which magnets are half-metals, as on Co₂MnSi and Co₂FeSi, and we have no test of one spin's gap against measurement."}, "notes": ["HSE06 exaggerates a metal's splitting of the spins, and can make a half-metal of one that really has no such gap, or no moments.", "The calculation keeps the crystal's symmetry, so it could miss a gap that needs orbitals or charges to order, or atoms to pair.", "Spin–orbit coupling, which is left out, can open a gap in a partly filled 4d or 5d shell.", "The remaining notes are on the crystal's structure and ground state.", "Without a U, r²SCAN can turn an insulating oxide or halide with moments into a metal.", "r²SCAN can give a metal moments that are too large, or that the real one lacks, and can choose the wrong order."], "caution": "Some of these results are doubtful; see the notes after them.", "values": {"band_gap_eV": 0.0, "gap_of_one_spin_eV": 1.43}, "structure": {"cell": {"a": 7.85, "b": 7.846, "c": 15.747, "alpha": 89.88, "beta": 90.1, "gamma": 89.65}, "sites": [["Sr", "2i", 0.2609, 0.2411, 0.1261], ["Sr", "2i", 0.2389, 0.7639, 0.8729], ["Sr", "2i", 0.2353, 0.2611, 0.8744], ["Sr", "2i", 0.2589, 0.7389, 0.125], ["Sr", "2i", 0.2687, 0.7291, 0.6157], ["Sr", "2i", 0.2593, 0.74, 0.3845], ["Sr", "2i", 0.2712, 0.264, 0.616], ["Sr", "2i", 0.2625, 0.2676, 0.3842], ["Ru", "1a", 0, 0, 0], ["Ru", "1b", 0, 0, 0.5], ["Ru", "1c", 0, 0.5, 0], ["Ru", "1d", 0.5, 0, 0], ["Ru", "1e", 0.5, 0.5, 0], ["Ru", "1f", 0.5, 0, 0.5], ["Ru", "1g", 0, 0.5, 0.5], ["Ru", "2i", -0.0003, 0.0028, 0.7459], ["Ru", "2i", -0.0002, 0.4975, 0.2517], ["Ru", "2i", 0.4999, 0.5008, 0.7503], ["Ru", "2i", 0.5003, 0.998, 0.2505], ["O", "2i", -0.0211, 0.4711, 0.1256], ["O", "2i", -0.0135, 0.4598, 0.6268], ["O", "2i", 0.0254, 0.0287, 0.1258], ["O", "2i", 0.0306, 0.0449, 0.6235], ["O", "2i", 0.0059, 0.7546, 0.5224], ["O", "2i", 0.0301, 0.7496, 0.0135], ["O", "2i", 0.0356, 0.7513, 0.7331], ["O", "2i", 0.0313, 0.7483, 0.2331], ["O", "2i", 0.238, 0.495, 0.504], ["O", "2i", 0.2485, 0.0046, 0.4817], ["O", "2i", 0.2496, 0.0299, 0.9862], ["O", "2i", 0.2489, 0.0339, 0.2663], ["O", "2i", 0.2508, 0.4689, 0.012], ["O", "2i", 0.2493, 0.4653, 0.2394], ["O", "2i", 0.2494, 0.0313, 0.7658], ["O", "2i", 0.2495, 0.4657, 0.7427], ["O", "2i", 0.4644, 0.7511, 0.2597], ["O", "2i", 0.4688, 0.7494, 0.9862], ["O", "2i", 0.4686, 0.7509, 0.7622], ["O", "2i", 0.4968, 0.7605, 0.4952], ["O", "2i", 0.4646, 0.9838, 0.626], ["O", "2i", 0.4696, 0.9793, 0.1255], ["O", "2i", 0.5114, 0.5118, 0.6342], ["O", "2i", 0.5204, 0.5274, 0.1229]], "relaxed_in": "r²SCAN", "starting_structure": "a calculated one from the Materials Project"}, "ground_state": {"method": "r²SCAN", "program": "dft", "energy_above_hull_meV_per_atom": 12, "band_gap_eV": 0.0, "magnetic_order": "ferrimagnetic", "kind_of_order_is_decided_in_this_method": false}, "notes_on_the_results": {"notes": ["It is a half-metal in HSE06: the majority spin has a gap of 1.43 eV, with the Fermi level about 0.8 eV above the gap's lower edge.", "HSE06's state is the lower of two that were found with the d or f orbitals filled differently, by 2 meV per atom.", "In r²SCAN it is a half-metal too.", "The remaining notes are on the crystal's structure and ground state.", "The crystal's relaxation moved far from the starting structure.", "The magnetic order is undecided, since the lowest states are too close to rank with confidence.", "The ground state leaves out spin–orbit coupling, which is strong on Ru, and can change or remove the moments, and with them the order and any gap."]}, "run_times": {"this_property": ["HSE06 single point with band energies, 2 runs (79 atoms, 9 k-points, bands at 3 k-points, spin-polarised): 4.2 to 5.6 min each on 32 vCPUs (AMD EPYC).", "PBEsol+U single point, 5 runs (79 atoms, 4 k-points, spin-polarised): 45 s to 2.9 min each on 4 vCPUs, summing to 9.4 min.", "PBEsol+U search for the lowest filling of the orbitals (79 atoms, 4 k-points, spin-polarised, light settings): 4.7 min on one H100 GPU.", "PBEsol+U single point, with its SCF unconverged, 2 runs (79 atoms, 4 k-points, spin-polarised): 7.3 to 10 min each on 4 vCPUs (AMD EPYC).", "PBEsol+U single point (79 atoms, 4 k-points, spin-polarised): 12 min on 16 vCPUs (AMD EPYC).", "Together these used 10 vCPU-hours and 4.7 min of an H100."]}}